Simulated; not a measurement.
{"formula": "La2O2(O2)", "space_group": "Amm2", "property": "refractive index and optical absorption", "method": {"name": "r²SCAN by independent particles, moved to HSE06's gap, without excitons, local fields, phonons or spin–orbit coupling", "program": "dft", "known_error": "In our tests on 54 crystals with direct gaps over 1.2 eV, it missed the refractive index measured below the gap by 3% on average, while Abbe numbers were about a quarter too high, and absorption near the edge was often only half the measured."}, "notes": ["Local fields, which are strong in a molecule or a molecular ion, would lower the index most along its bonds, and can halve the birefringence. r²SCAN misplaces the f levels of La, so the transitions from or to them are unreliable.", "Coordinates of k are in the reciprocal axes of the conventional cell.", "The remaining notes are on the crystal's structure and ground state.", "The gap in r²SCAN is typically 20 to 30% too narrow, by our tests."], "structure": {"cell": {"a": 4.305, "b": 3.748, "c": 11.523}, "sites": [["La", "2a", 0, 0, 0], ["La", "2b", 0.5, 0, 0.2851], ["O", "2a", 0, 0, 0.3729], ["O", "2b", 0.5, 0, 0.9111], ["O", "4c", 0.1735, 0, 0.6491]], "relaxed_in": "r²SCAN", "starting_structure": "a calculated one from the Alexandria database"}, "values": {"refractive_index_at_long_wavelengths": 1.96, "electronic_permittivity": 3.85, "refractive_index_at_589_nm": 2.0, "refractive_index_at_589_nm_by_polarisation": {"along a": 2.05, "along b": 1.99, "along c": 1.94}, "birefringence_at_long_wavelengths": 0.107, "birefringence_at_589_nm": 0.112, "abbe_number": 41, "onset_of_direct_absorption_at_1_per_μm_eV": 4.82, "onset_above_band_gap_eV": 0.67, "onset_of_direct_absorption_at_10_per_μm_eV": 6.03, "direct_absorption_at_589_nm_per_μm": 0, "efficiency_of_an_ideal_solar_cell_0.5_μm_thick_by_direct_absorption_percent": 0.0}, "ground_state": {"method": "r²SCAN", "program": "dft", "energy_above_hull_meV_per_atom": 69, "magnetic_order": "none"}, "notes_on_the_results": {"notes": ["Every transition is moved up by 1.20 eV, which makes the least direct gap 4.77 eV, as in HSE06. The band gap in HSE06 is 4.15 eV, and without phonons nothing is absorbed between the two.", "The transition across r²SCAN's least direct gap, at the zone-boundary point k = (0.5, 0, 0), is weak: its Kane energy 2|p|²/m is 0.64 eV, as a mean over polarisations (0.00 along a, 1.2 along b and 0.72 along c). That is summed over the 2 transitions within about 0.03 eV of the lowest. No transition at that point up to 3.0 eV higher has a mean Kane energy of 1 eV.", "The polarisations' onsets lie close together: their spread, from where one reaches 1 per μm to where all do, is 0.04 eV.", "Up to 12 eV, the mean ε₂, smoothed by 0.1 eV, has peaks of 4.6 at 7.6 eV, 6.1 at 9.6 eV and 6.2 at 11.5 eV.", "The onsets share the error of HSE06's gap. In our tests on crystals other than halides to which it gave 4 to 6 eV, HSE06 missed 14 measured band gaps by 0.4 eV on average, nearly always too narrow, and 28 edges of absorption by as much, either way.", "The remaining notes are on the crystal's structure and ground state.", "The crystal lies 69 meV per atom above another structure of this formula, one built by analogy with a form of NdO₂, in space group C2/m."]}, "run_times": {"this_property": ["HSE06 single point with band energies (6 atoms, 100 k-points, bands at 4 k-points): 10 s on 16 vCPUs (AMD EPYC).", "r²SCAN single point with independent-particle optics (6 atoms, 200 k-points, 100-point k-mesh for the optics, 67 bands, k·p interpolation between the k-points): 31 s on 4 vCPUs (AMD EPYC).", "r²SCAN single point with independent-particle optics (6 atoms, 200 k-points, 1 k-point for the optics, 36 empty bands): 13 s on 4 vCPUs (AMD EPYC).", "Together these used 5.6 vCPU-minutes."]}}